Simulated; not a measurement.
{"formula": "Y4N2S3", "space_group": "C2/c", "property": "refractive index and optical absorption", "method": {"name": "r²SCAN by independent particles, moved to HSE06's gap, without excitons, local fields, phonons or spin–orbit coupling", "program": "dft", "known_error": "In our tests on 54 crystals with direct gaps over 1.2 eV, it missed the refractive index measured below the gap by 3% on average, while Abbe numbers were about a quarter too high, and absorption near the edge was often only half the measured."}, "notes": ["The onsets share the error of HSE06's gap. In our tests on 150 semiconductors to which it gave 1 to 4 eV, HSE06 missed the measured gap by 0.3 eV on average, and was up to about 1 eV too narrow in ionic ones.", "Coordinates of k are in the reciprocal axes of the conventional cell.", "The remaining notes are on the crystal's structure and ground state.", "The gap in r²SCAN is typically 20 to 30% too narrow, by our tests."], "structure": {"cell": {"a": 17.282, "b": 9.514, "c": 12.332, "beta": 134.98}, "sites": [["Y", "8f", 0.0916, 0.2045, 0.6828], ["Y", "8f", 0.1186, 0.192, 0.2451], ["Y", "8f", 0.1359, 0.4449, 0.0296], ["Y", "8f", 0.1759, 0.0424, 0.0644], ["N", "8f", 0.0836, 0.2297, 0.0377], ["N", "8f", 0.1907, 0.0093, 0.7535], ["S", "4c", 0.25, 0.25, 0], ["S", "4e", 0, 0.9755, 0.25], ["S", "8f", 0.0983, 0.4968, 0.7228], ["S", "8f", 0.141, 0.2496, 0.5065]], "relaxed_in": "r²SCAN", "starting_structure": "a guess, made by putting other elements into another crystal's structure, and relaxing or resizing it with learned potentials"}, "values": {"refractive_index_at_long_wavelengths": 2.47, "electronic_permittivity": 6.09, "refractive_index_at_589_nm": 2.61, "refractive_index_at_589_nm_by_polarisation": {"along a": 2.57, "along b": 2.61, "perpendicular to the ab plane": 2.64}, "birefringence_at_long_wavelengths": 0.052, "birefringence_at_589_nm": 0.069, "abbe_number": null, "onset_of_direct_absorption_at_1_per_μm_eV": 2.96, "onset_above_band_gap_eV": 0.39, "onset_of_direct_absorption_at_10_per_μm_eV": 3.6, "direct_absorption_at_589_nm_per_μm": 0, "efficiency_of_an_ideal_solar_cell_0.5_μm_thick_by_direct_absorption_percent": 5.6}, "ground_state": {"method": "r²SCAN", "program": "dft", "energy_above_hull_meV_per_atom": 44, "magnetic_order": "none"}, "notes_on_the_results": {"notes": ["Every transition is moved up by 0.59 eV, which makes the least direct gap 2.58 eV, as in HSE06. That is also its band gap, to within 0.02 eV.", "The transition across r²SCAN's least direct gap, at a point near k = (0, 0.72, 0), is weak: its Kane energy 2|p|²/m is 0.02 eV, as a mean over polarisations. The first transition at that point whose mean Kane energy is 1 eV or more lies 2.05 eV higher.", "Direct absorption that is under 1 per μm, but can still matter in a thick piece, begins at the least direct gap of 2.58 eV.", "The polarisations' onsets lie close together: their spread, from where one reaches 1 per μm to where all do, is 0.07 eV.", "Up to 10 eV, the mean ε₂, smoothed by 0.1 eV, has a peak of 8.6 at 5.8 eV.", "The mean index rises by 0.1282 from 656 to 486 nm, for an Abbe number of 12.5, which doesn't count, since the crystal absorbs at or near those wavelengths.", "Sunlight (AM1.5G) offers 5.4 mA/cm² above the band gap of 2.57 eV, of which a film 500 nm thick on a mirror, with no reflection at its front, absorbs 2.7. With only the radiative loss of a perfect absorber with that gap, a film's efficiency would be 5.6%.", "The remaining notes are on the crystal's structure and ground state.", "The crystal lies 44 meV per atom above another structure of this formula, one from the Materials Project in space group C2/m."]}, "run_times": {"this_property": ["HSE06 single point with band energies (36 atoms, 16 k-points, bands at 6 k-points): 1.8 min on 32 vCPUs (Intel Xeon).", "r²SCAN single point with independent-particle optics (36 atoms, 3×3×3 k-mesh, 362 bands, k·p interpolation between the k-points): 2.0 min on 16 vCPUs (Intel Xeon).", "r²SCAN single point with independent-particle optics (36 atoms, 3×3×3 k-mesh, 1 k-point for the optics, 137 empty bands): 13 s on 16 vCPUs (AMD EPYC).", "Together these used 93 vCPU-minutes."]}}